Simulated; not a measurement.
{"material": "amorphous La₆₁Al₃₉ oxide", "nominal_atomic_percent": {"Al": 15.6, "La": 24.4, "O": 60.0}, "how_its_cells_were_made": "The learned potential PET-MAD-S 1.6 cooled 6 melts of about 100 atoms (starting temperature 3400 to 4200 K) at 76 to 92 K/ps, with its pressure corrected to DFT's, to 45% of their starting temperature, and then to 300 K in a few ps. VASP, in r²SCAN+rVV10 without spin, then relaxed each glass's atoms and volume at 0 K. Springs kept the hot anions from pairing. So fast a quench leaves more disorder than a real glass has, and the composition may really crystallise or unmix.", "cells": 6, "density": {"method": "The volume that VASP's r²SCAN+rVV10 gave after the learned potential's quench.", "known_error": "It was 4% from the measured density (root mean square) in 45 oxide glasses and dense films.", "g_per_cm3": 5.3}, "thermal_conductivity": {"method": "Calculated by the harmonic theory of Allen and Feldman, in r²SCAN+rVV10 without spin, by our plane-wave PAW DFT code. That relaxed each cell's atoms again at its volume, to 0.003 eV/Å, and found its force constants by perturbation theory, at 500 eV and Γ. They were interpolated to 4×4×4 wavevectors, with the long-ranged forces of the Born charges. A mode's diffusivity sums its couplings to the others by the heat flux, and we gave that sum's delta function a Gaussian's standard deviation of 0.97 to 1 meV, which is four spacings of the lower half of the modes. The modes have Bose–Einstein statistics, and the structure is frozen at every temperature. Anharmonicity, the long free paths of sound waves, any electrons' heat and a film's interfaces are left out.", "known_error": "It usually reads low, and it failed its check on films. For about 55 bulk oxide glasses at room temperature, it gave a median 0.8 of the measured value, and 0.65 to 1.1 for eight in ten. About a quarter of those were measured as diffusivities, which we multiplied by our own heat capacities. For 19 oxide and nitride films the median was 0.8 too, but that range was 0.5 to 1.6, and it predicted the changes between one laboratory's films no better than assuming none. In–Zn and In–Ga–Zn oxides read 0.45 to 0.75, and no oxide of Hf or Zr could be checked. Other temperatures are nearly unchecked, and the cold values can be much lower still, as Si₃N₄'s was at 100 K.", "numerical_tests": "In tests on three to fourteen oxide cells each, other k-points, a higher cutoff or HSE06 moved the value at 300 K by under 2%. Twice the atoms moved Al₂O₃'s by 2%, and SiO₂'s by −1 ± 8%. VASP's force constants, with our own sum, agreed within 3% in two cells.", "cautions": ["Some of these results are doubtful; see the notes after them."], "at_300_k_w_per_m_k": 0.75, "its_standard_error_over_the_cells": 0.02, "by_cell_at_300_k_w_per_m_k": {"1": 0.796, "2": 0.729, "3": 0.78, "4": 0.704, "5": 0.708, "6": 0.782}, "thermal_diffusivity_at_300_k_mm2_per_s": 0.35, "by_temperature_w_per_m_k": {"100 K": 0.397, "150 K": 0.539, "200 K": 0.637, "250 K": 0.704, "300 K": 0.75, "400 K": 0.805, "500 K": 0.836, "600 K": 0.854}, "notes_on_the_results": {"cautions": ["In cells 2 and 4, some interpolated modes away from Γ are imaginary, and are left out."]}}, "minimum_thermal_conductivity": {"method": "Cahill and Pohl's formula, for comparison, with the speeds of sound from Voigt's averages of VASP's r²SCAN+rVV10 elastic constants. For those a learned potential proposed how the ions follow a strain.", "known_error": "For about 75 oxides and nitrides, the value at 300 K was a median 1.0 times the measured one, and 0.7 to 1.6 for eight in ten. Such cells' Young's moduli average about a fifth under the measured ones, so the speeds are probably a tenth low.", "longitudinal_and_transverse_speeds_km_per_s": [4.85, 2.42], "at_300_k_w_per_m_k": 0.81, "at_high_temperature_w_per_m_k": 0.89}, "thermodynamics": {"method": "Our harmonic sums over the same r²SCAN+rVV10 modes of our DFT code, at constant volume.", "known_error": "They weren't checked against measurements. They leave out anharmonicity, expansion, the glass transition and the configurational entropy.", "heat_capacity_j_per_g_k": {"100 K": 0.184, "150 K": 0.266, "200 K": 0.327, "250 K": 0.371, "300 K": 0.404, "400 K": 0.446, "500 K": 0.47, "600 K": 0.484}, "vibrational_entropy_at_300_k_j_per_k_and_mole_of_atoms": 21.8, "zero_point_energy_mev_per_atom": 64.9}, "vibrations": {"method": "Our sums over the same harmonic r²SCAN+rVV10 modes and Allen–Feldman diffusivities of our DFT code, with the cells pooled. A participation ratio is 1 where all atoms share a mode's energy equally.", "known_error": "They weren't checked against measurements. In four cells of various glasses, VASP's wavenumbers agreed within about 5 cm⁻¹ (root mean square). So small a cell describes the lowest band poorly, and overstates a localised mode's participation ratio.", "columns": ["per cent of the modes", "their mean diffusivity in mm²/s", "per cent of the conductivity at 300 K", "their mean participation ratio at Γ", "per cent of the infrared intensity at Γ, by the Born charges of every cell"], "by_wavenumber_per_cm": {"0 to 50": [2.4, 0.801, 7.2, 0.17, 0.4], "50 to 100": [9.6, 0.473, 16.6, 0.22, 1.6], "100 to 150": [10.6, 0.385, 14.7, 0.28, 4.7], "150 to 200": [9.3, 0.319, 10.4, 0.39, 8.3], "200 to 250": [8.7, 0.289, 8.5, 0.43, 12.3], "250 to 300": [9.0, 0.323, 9.3, 0.38, 10.2], "300 to 350": [8.2, 0.35, 8.7, 0.38, 9.5], "350 to 400": [7.1, 0.366, 7.4, 0.39, 8.7], "400 to 450": [6.1, 0.383, 6.2, 0.4, 6.5], "450 to 500": [4.8, 0.373, 4.4, 0.37, 3.9], "500 to 550": [4.0, 0.266, 2.4, 0.29, 3.1], "550 to 600": [2.7, 0.162, 0.9, 0.18, 2.7], "600 to 650": [3.0, 0.111, 0.6, 0.15, 3.3], "650 to 700": [3.1, 0.121, 0.6, 0.14, 5.7], "700 to 750": [3.8, 0.136, 0.8, 0.15, 6.1], "750 to 800": [3.6, 0.183, 0.9, 0.14, 6.9], "800 to 850": [2.5, 0.166, 0.5, 0.1, 3.9], "850 to 900": [1.3, 0.077, 0.1, 0.05, 1.8], "900 to 950": [0.2, 0.032, 0.0, 0.03, 0.4]}}, "dielectric_response": {"method": "Perturbation theory in r²SCAN+rVV10 by our DFT code, on a shifted 2×2×2 mesh, with the ions' part from the harmonic modes at Γ. One soft mode can dominate that part in a cell, so these are medians over every cell.", "known_error": "These weren't themselves checked against measurements. In 356 oxide cells both constants were a median 2% above those of a method in VASP, whose static constant erred by about 25% against measured oxides. That one was 1.6 to 1.8 times too high for five of nine films with much La or Zr, and only 0.4 to 0.6 of the four highest measured constants, those of Nb₂O₅, SrTa₂O₆, LaLuO₃ and a bismuth borate.", "electronic_dielectric_constant": 3.74, "static_dielectric_constant": 19.8, "mean_born_charges_e": {"Al": 2.65, "La": 4.0, "O": -2.32}}, "run_times": ["r²SCAN+rVV10 relaxation, perturbation theory with a field and Allen–Feldman sums in our DFT code, 6 runs (100 atoms): 514 to 627 s each on 16 vCPUs (AMD EPYC)."]}